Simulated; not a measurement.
{"material": "amorphous SiO₂/largely crystalline HfO₂ with an oxide layer of 75% Y and 25% Mg", "family": "dipole layers between amorphous silica and largely crystalline hafnia", "design": {"dopant": "Mg", "codopant": "Y", "share": 75}, "added_cations_1e14_per_cm2": {"Mg": 1.81, "Y": 5.44}, "method": "Learned potentials made this structure. NEP89 quenched the two films, and PET-MAD relaxed them, and then, with every mass set to 25 u, melted the middle of the stack at 5000 K, held it at 3200 K for 4.5 ps, cooled it to 1400 K in 9 ps and then to 100 K, and relaxed it. r²SCAN at 500 eV (PAW, Γ point, dipole correction) then relaxed it for up to 12 steps, towards 0.12 eV/Å. Atoms tagged 0 stayed where the potentials put them, and those tagged 2 moved as one body. The undoped stacks' and crystalline oxides' values were calculated beforehand in the DFT code, with the same PAW files. A threshold shift is the vacuum step of a blank, which is the same stack with a layer of HfO₂, less this stack's.", "check_against_measurements": "This method missed its check: for six elements, differences between mean shifts were 0.32 V off, where 0.25 was allowed and predicting no change gives 0.44. That supports a large change's direction, and not its size. The other quantities are unchecked. Measured with Y alone, in other stacks: −0.14 V for 0.1 nm of its oxide, and −0.22 V for 0.7 nm (Zheng et al., IEEE Transactions on Electron Devices, 2022).", "limits": "There is no silicon channel, gate metal or fixed charge, and the layer was put at the interface by hand. The potentials have no explicit long-range electrostatics. PET-MAD's energies favour large dipoles more than r²SCAN's do, so it probably exaggerates differences between layers. The slab's free faces can set its gap. The melt's height is fixed by an assumed volume for each oxide, which the added thickness mostly repeats.", "note": "This is one small glass. Its step scatters from glass to glass by 0.6 to 1.2 V, depending on the layer, so only the mean of many is a prediction. A state's shares are as the DFT code divides it among the atoms, and another division would give other shares.", "zero_of_the_shifts": "The blank only adds HfO₂ to HfO₂, which should shift nothing, yet its vacuum step lies 0.26 ± 0.05 V from that of the stack with no layer, for an unknown cause. So the zero of these shifts is unsure by about that much, and those from the blank were mostly more negative than the measured ones.", "threshold_shift_of_all_cells_V": {"mean": -0.417, "standard_error": 0.074, "cells": 127, "mean_from_the_stack_with_no_layer": -0.151}, "r2SCAN": {"vacuum_step_hafnia_less_silica_eV": -0.912, "slab_gap_eV": 4.084, "highest_filled_state_shares": {"Si": 0.03, "O": 0.95, "Hf": 0.0, "Mg": 0.0, "Y": 0.02}, "lowest_empty_state_shares": {"Si": 0.0, "O": 0.39, "Hf": 0.61, "Mg": 0.0, "Y": 0.0}, "threshold_shift_V": -0.597, "largest_force_left_eV_per_angstrom": 0.263, "dopants": {"Mg": {"effective_coordination_number": 3.8, "oxygen_bond_angstrom": 1.976, "share_of_its_oxygens_on_Si": 0.86, "share_of_its_oxygens_on_Hf": 0.29}, "Y": {"effective_coordination_number": 4.85, "oxygen_bond_angstrom": 2.228, "share_of_its_oxygens_on_Si": 0.75, "share_of_its_oxygens_on_Hf": 0.33}}, "Si_O_Si_bridges": 36, "oxygens_on_one_Si": 25, "O_O_bonds": 0}, "structure_from_the_learned_potentials": {"cell_angstrom": [10.5, 10.5, 29.0], "elements": "Si O O O O O O Si O Si O O Si O Si Si O O O O O O O Si O Si Si Si O Si O O Si O Si O O O Si Si O O O O O O Si Si O O O O O O Si Si O O O O O Si Si O O O O Si O Si O Si O Hf Hf O Hf Hf Hf O O Hf Hf O O Hf Hf O Hf O O O O O O O Hf O Hf Hf O O O Hf O O O O O O Hf O O Hf O O O Hf O O O Hf O O O Hf O Hf O O O O O O O Hf Hf O Hf Hf O O O O O Mg O O Y O Y Y Y O O O O Y Mg O O Y O", "tags": "0001010101010001011001101010100111000001011010011110001100101100101111101222212122212212112121222111122122112211111112222221122111212121122121111111111111111111111", "positions_angstrom": [[4.192, 7.309, 6.285], [10.113, 2.678, 6.961], [5.676, 0.878, 5.163], [4.464, 4.635, 12.073], [7.445, 2.252, 6.669], [6.778, 1.044, 10.206], [2.158, 2.069, 6.44], [6.556, 8.463, 11.681], [2.629, 6.923, 6.058], [2.538, 4.841, 15.813], [1.363, 6.406, 8.386], [2.364, 7.963, 10.17], [7.486, 5.762, 8.62], [6.693, 7.176, 8.506], [5.198, 10.013, 5.982], [8.208, 0.255, 9.947], [8.448, 8.192, 6.419], [7.647, 4.934, 9.99], [1.249, 10.284, 12.047], [10.499, 6.681, 6.018], [5.989, 3.708, 5.295], [3.844, 3.277, 9.989], [9.418, 0.77, 11.03], [3.377, 1.341, 7.235], [8.988, 4.155, 13.518], [1.363, 6.176, 6.758], [1.591, 10.312, 17.065], [5.959, 2.256, 6.045], [7.329, 7.113, 11.953], [1.162, 3.162, 7.121], [6.44, 9.789, 7.003], [1.219, 5.283, 16.78], [1.448, 6.658, 9.997], [0.087, 2.038, 13.0], [8.837, 1.728, 7.266], [5.156, 6.067, 5.926], [8.263, 9.516, 8.822], [6.666, 4.734, 7.665], [5.213, 7.354, 9.123], [1.437, 6.908, 14.188], [4.788, 8.552, 5.379], [5.612, 0.236, 14.852], [4.756, 5.835, 9.702], [4.737, 2.256, 7.145], [4.046, 5.296, 16.27], [1.644, 3.34, 8.677], [6.424, 5.077, 6.071], [9.461, 2.652, 13.992], [8.215, 1.578, 13.952], [2.05, 0.322, 15.66], [2.188, 5.451, 14.363], [8.926, 6.031, 7.936], [8.643, 1.626, 8.873], [3.774, 10.405, 6.651], [5.732, 9.106, 14.665], [5.039, 3.263, 12.786], [4.245, 7.67, 7.883], [7.83, 5.786, 5.571], [5.353, 8.34, 10.446], [1.404, 4.589, 6.435], [4.484, 8.357, 15.388], [0.409, 1.078, 11.729], [8.938, 6.659, 6.426], [8.978, 0.225, 6.654], [2.185, 7.685, 13.042], [2.813, 1.052, 8.733], [0.014, 6.579, 10.693], [2.439, 2.379, 9.668], [1.445, 2.015, 10.837], [3.795, 4.874, 10.629], [7.582, 9.696, 11.397], [8.029, 9.513, 7.211], [7.078, 8.543, 15.372], [9.488, 1.497, 23.41], [4.24, 9.33, 22.309], [0.741, 7.891, 23.834], [5.989, 1.495, 23.411], [7.914, 2.95, 18.417], [9.488, 6.746, 23.409], [1.653, 7.677, 15.635], [2.49, 8.214, 22.017], [7.738, 9.333, 22.312], [2.49, 6.743, 23.406], [7.684, 9.701, 20.218], [0.736, 5.451, 23.776], [0.739, 4.08, 22.308], [5.868, 4.362, 16.103], [7.734, 5.453, 23.783], [2.566, 10.396, 19.748], [4.19, 9.285, 20.224], [7.74, 2.645, 23.836], [0.707, 9.632, 20.142], [5.989, 2.966, 22.021], [4.027, 1.28, 19.67], [7.74, 7.895, 23.837], [4.238, 7.892, 23.835], [7.738, 4.083, 22.31], [7.978, 6.735, 19.306], [7.65, 7.671, 17.129], [5.867, 10.424, 19.595], [5.395, 9.586, 17.871], [2.489, 2.963, 22.016], [4.237, 2.642, 23.835], [4.273, 8.04, 17.321], [7.734, 0.204, 23.785], [9.477, 0.244, 21.825], [6.427, 1.775, 19.097], [6.354, 2.862, 11.911], [0.742, 2.642, 23.834], [2.485, 0.239, 21.824], [2.37, 5.337, 19.646], [9.555, 6.991, 16.994], [8.234, 9.41, 17.798], [4.498, 2.935, 18.683], [9.45, 4.31, 18.034], [2.633, 3.694, 18.514], [1.647, 1.021, 18.195], [0.74, 9.33, 22.308], [9.488, 8.218, 22.021], [5.984, 0.243, 21.825], [0.736, 0.201, 23.778], [4.239, 4.081, 22.308], [2.486, 5.489, 21.823], [7.766, 4.264, 20.162], [4.769, 2.538, 16.788], [5.989, 6.744, 23.41], [5.983, 5.492, 21.823], [9.566, 5.514, 19.683], [2.35, 3.236, 15.772], [5.497, 3.564, 14.326], [4.24, 0.201, 23.78], [5.8, 6.973, 18.101], [5.99, 8.216, 22.021], [4.346, 4.621, 20.132], [9.477, 5.493, 21.824], [6.263, 5.709, 19.667], [9.408, 10.168, 19.182], [9.489, 2.968, 22.021], [2.489, 1.494, 23.408], [0.977, 7.446, 17.46], [4.239, 5.45, 23.779], [10.341, 6.542, 13.963], [7.411, 2.889, 16.509], [0.692, 4.257, 20.21], [10.041, 2.948, 15.503], [7.092, 1.289, 15.486], [2.928, 6.782, 18.336], [6.105, 4.294, 18.25], [6.439, 3.061, 9.74], [9.369, 1.565, 18.622], [0.775, 2.974, 17.419], [3.676, 1.637, 15.029], [9.086, 5.916, 12.063], [2.626, 9.254, 17.86], [0.637, 6.688, 19.385], [7.325, 5.743, 16.027], [5.587, 8.897, 12.988], [2.956, 9.076, 11.806], [7.318, 1.106, 12.253], [0.231, 9.475, 17.406], [3.984, 2.055, 12.915], [9.45, 5.187, 15.591], [2.293, 5.361, 10.628]]}, "structure_after_r2SCAN": {"cell_angstrom": [10.5, 10.5, 29.0], "elements": "Si O O O O O O Si O Si O O Si O Si Si O O O O O O O Si O Si Si Si O Si O O Si O Si O O O Si Si O O O O O O Si Si O O O O O O Si Si O O O O O Si Si O O O O Si O Si O Si O Hf Hf O Hf Hf Hf O O Hf Hf O O Hf Hf O Hf O O O O O O O Hf O Hf Hf O O O Hf O O O O O O Hf O O Hf O O O Hf O O O Hf O O O Hf O Hf O O O O O O O Hf Hf O Hf Hf O O O O O Mg O O Y O Y Y Y O O O O Y Mg O O Y O", "tags": "0001010101010001011001101010100111000001011010011110001100101100101111101222212122212212112121222111122122112211111112222221122111212121122121111111111111111111111", "positions_angstrom": [[4.192, 7.309, 6.285], [10.113, 2.678, 6.961], [5.676, 0.878, 5.163], [4.328, 4.754, 12.071], [7.445, 2.252, 6.669], [6.832, 1.019, 10.183], [2.158, 2.069, 6.44], [6.431, 8.467, 11.602], [2.629, 6.923, 6.058], [1.929, 4.72, 15.581], [1.363, 6.406, 8.386], [2.19, 8.026, 10.195], [7.486, 5.762, 8.62], [6.693, 7.176, 8.506], [5.198, 10.013, 5.982], [8.274, 0.224, 9.948], [8.448, 8.192, 6.419], [7.619, 4.909, 9.98], [1.434, 10.457, 12.278], [10.499, 6.681, 6.018], [5.989, 3.708, 5.295], [3.787, 3.323, 9.978], [9.648, 0.436, 10.838], [3.377, 1.341, 7.235], [8.662, 4.088, 13.287], [1.363, 6.176, 6.758], [0.983, 10.19, 16.78], [5.959, 2.256, 6.045], [7.097, 7.067, 11.866], [1.162, 3.162, 7.121], [6.44, 9.789, 7.003], [0.633, 5.179, 16.565], [1.332, 6.684, 9.99], [-0.215, 1.98, 12.859], [8.837, 1.728, 7.266], [5.156, 6.067, 5.926], [8.263, 9.516, 8.822], [6.666, 4.734, 7.665], [5.213, 7.354, 9.123], [0.948, 6.822, 14.06], [4.788, 8.552, 5.379], [5.139, 0.298, 14.54], [4.731, 5.855, 9.692], [4.737, 2.256, 7.145], [3.443, 5.258, 15.97], [1.644, 3.34, 8.677], [6.424, 5.077, 6.071], [9.08, 2.572, 13.767], [7.802, 1.553, 13.69], [1.462, 0.174, 15.378], [1.591, 5.31, 14.122], [8.926, 6.031, 7.936], [8.643, 1.626, 8.873], [3.774, 10.405, 6.651], [5.307, 9.17, 14.462], [4.742, 3.284, 12.664], [4.245, 7.67, 7.883], [7.83, 5.786, 5.571], [5.289, 8.41, 10.35], [1.404, 4.589, 6.435], [3.962, 8.422, 14.983], [0.414, 1.024, 11.708], [8.938, 6.659, 6.426], [8.978, 0.225, 6.654], [1.65, 7.594, 12.893], [2.813, 1.052, 8.733], [-0.133, 6.542, 10.612], [2.415, 2.37, 9.674], [1.382, 2.011, 10.807], [3.717, 4.924, 10.586], [7.505, 9.663, 11.417], [8.029, 9.513, 7.211], [6.577, 8.532, 15.19], [8.857, 1.411, 23.094], [3.61, 9.244, 21.993], [0.111, 7.805, 23.518], [5.358, 1.409, 23.095], [7.322, 2.876, 18.176], [8.857, 6.66, 23.093], [1.347, 7.52, 15.523], [1.859, 8.128, 21.701], [7.107, 9.247, 21.997], [1.859, 6.657, 23.09], [7.054, 9.631, 19.934], [0.105, 5.364, 23.46], [0.108, 3.994, 21.992], [5.319, 4.438, 15.906], [7.103, 5.367, 23.467], [1.963, 10.279, 19.444], [3.579, 9.176, 19.923], [7.109, 2.559, 23.52], [0.091, 9.516, 19.841], [5.359, 2.88, 21.705], [3.438, 1.142, 19.315], [7.11, 7.808, 23.521], [3.608, 7.805, 23.519], [7.107, 3.997, 21.995], [7.314, 6.673, 19.047], [7.066, 7.609, 16.918], [5.243, 10.297, 19.235], [4.736, 9.398, 17.549], [1.858, 2.877, 21.7], [3.606, 2.556, 23.519], [3.598, 7.883, 16.891], [7.104, 0.118, 23.469], [8.846, 0.158, 21.51], [5.826, 1.649, 18.724], [5.964, 2.743, 11.744], [0.111, 2.556, 23.518], [1.854, 0.153, 21.508], [1.767, 5.213, 19.347], [8.976, 6.874, 16.862], [7.638, 9.342, 17.587], [3.916, 2.812, 18.356], [8.848, 4.249, 17.763], [2.055, 3.564, 18.233], [1.031, 0.894, 17.908], [0.109, 9.244, 21.992], [8.857, 8.132, 21.705], [5.354, 0.157, 21.509], [0.105, 0.115, 23.462], [3.608, 3.995, 21.992], [1.855, 5.403, 21.508], [7.143, 4.198, 19.858], [4.223, 2.476, 16.453], [5.359, 6.657, 23.094], [5.352, 5.406, 21.507], [8.948, 5.48, 19.369], [1.776, 3.12, 15.563], [5.35, 3.431, 14.176], [3.609, 0.114, 23.465], [5.149, 6.837, 17.73], [5.359, 8.13, 21.706], [3.733, 4.5, 19.839], [8.846, 5.407, 21.508], [5.604, 5.643, 19.371], [8.799, 10.115, 18.942], [8.858, 2.881, 21.705], [1.858, 1.408, 23.092], [0.39, 7.362, 17.266], [3.608, 5.363, 23.464], [9.837, 6.554, 13.925], [6.918, 3.024, 16.268], [0.053, 4.156, 19.879], [9.531, 2.842, 15.32], [6.38, 1.707, 15.011], [2.353, 6.67, 18.094], [5.485, 4.21, 17.985], [6.427, 3.018, 9.655], [8.788, 1.512, 18.378], [0.158, 2.872, 17.246], [3.025, 1.528, 14.745], [8.866, 5.874, 11.914], [2.017, 9.131, 17.586], [0.063, 6.613, 19.169], [6.772, 5.768, 15.748], [5.333, 8.952, 12.785], [2.834, 8.926, 11.935], [6.77, 0.928, 12.165], [-0.374, 9.356, 17.1], [3.549, 2.228, 12.774], [8.869, 5.069, 15.416], [2.223, 5.42, 10.607]]}, "run_times": ["melt and quench of 2 cells with the learned potential PET-MAD, 64 runs (163 atoms): 2,088 to 6,359 s each on 4 vCPUs (AMD EPYC, Intel Xeon).", "r²SCAN relaxation, 127 runs (163 atoms): 118 to 863 s each on 16 vCPUs (AMD EPYC, Intel Xeon).", "HSE06 single point, 4 runs (163 atoms): 732 to 803 s each on 16 vCPUs (AMD EPYC, Intel Xeon)."]}